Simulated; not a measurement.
{"formula": "Zr2RuAl3", "space_group": "R-3m", "property": "optical response and colour of a metal", "method": {"name": "r²SCAN", "program": "dft", "known_error": "In our tests on 21 metals, its reflectance near 633 nm missed the measured one by 4 percentage points in the median, but by 19 to 28 in copper, TiN and AuAl₂, and in an earlier test by 38 in VN."}, "notes": ["The spectrum is that of independent particles, without local fields or spin–orbit coupling. The free electrons' damping isn't calculated, but taken as 0.1 eV. The transitions between bands are smeared by 0.1 eV, and their lifetimes, which would smooth peaks and dips, are left out.", "A reflectance is a flat surface's at normal incidence, and the colour is that of its mirror reflection in daylight. They and ε are means over polarisations. The film is free-standing and has that mean ε, and the sunlight is AM1.5G. The sphere is far smaller than the wavelength, and a value for a range is a mean over photon energy.", "The lowest plasmon is taken as the first energy at which ε₁ rises through zero with an ε₂ under 2, or under 5 if that zero is sharp. The strongest peak of energy loss can lie far higher. Over 8 eV ε₁ often grazes zero, so the plasmon can be many eV wide, and another zero could have counted. Its energy hasn't been tested against measurement."], "caution": "The crystal's structure or ground state is in some doubt; see the notes after the results.", "values": {"unscreened_plasma_energy_of_free_electrons_eV": 3.6, "least_unscreened_plasma_energy_over_polarisations_eV": 3.25, "polarisation_of_plasmon_and_onset": "along c", "lowest_plasmon_eV": 17.52, "interband_onset_eV": null, "reflectance_percent": {"450 nm": 49, "550 nm": 54, "633 nm": 58, "650 nm": 58}, "permittivity_at_633_nm": {"ε1": -4.6, "ε2": 20}, "interband_ε2": {"0.5 eV": 80, "0.75 eV": 55, "1 eV": 44, "1.25 eV": 34, "1.5 eV": 26, "2 eV": 19, "3 eV": 12, "5 eV": 8.8}, "plasmonic_quality_−ε1/ε2_at_633_nm": 0.24, "colour_CIELAB": {"L*": 78, "a*": 2, "b*": 5, "C*": 6}, "sunlight_absorbed_by_an_opaque_piece_percent": 40, "daylight_through_a_10_nm_film_percent": 27, "width_of_hyperbolic_range_eV": 0.0, "absorption_of_a_small_sphere_in_water_um2_per_um3": {"400 to 700 nm": 18, "700 to 1350 nm": 4.9}, "mean_interband_ε2_from_800_to_2500_nm": 45}, "structure": {"cell": {"a": 5.276, "c": 12.753}, "sites": [["Zr", "6c", 0, 0, 0.3712], ["Ru", "3a", 0, 0, 0], ["Al", "9d", 0.5, 0, 0.5]], "relaxed_in": "r²SCAN", "starting_structure": "a calculated one from the Alexandria database"}, "ground_state": {"method": "r²SCAN", "program": "dft", "energy_above_hull_meV_per_atom": 24, "magnetic_order": "none", "kind_of_order_is_decided_in_this_method": false}, "notes_on_the_results": {"notes": ["The free electrons' plasma energy is 3.60 eV (3.2 across c and 4.2 along c). The plasmon is given for light polarised along c, where the crystal conducts best. That polarisation's ε₁ first rises through zero at 3.37 eV, but with an ε₂ of 8.9 that is too damped to count as a plasmon. The lowest zero that is sharp, or has little loss, is the plasmon at 17.52 eV.", "Up to 8 eV, the mean ε₂ of the transitions between bands has local peaks of 9.6 at 5.2 eV and 11 at 6.6 eV. For light polarised along c, the ε₂ of the transitions between bands is already over 1 at 0.3 eV, the lowest energy that is looked at, so no onset is given. A clear window, in which it stays under 1 just above the plasmon, is looked for only where the plasmon lies under 5 eV.", "At 633 nm, depending on the polarisation, it reflects 55% across c and 63% along c, a contrast of 8 points.", "Between 0.5 and 5 eV, a small sphere of it in water absorbs with its most prominent peak at 4.64 eV, where its cross-section for each volume is 52 μm² per μm³ and ε is −1.0 + 8.5i for the polarisation that absorbs most. The sphere's plasmon needs ε₁ near −3.5 and a small ε₂.", "From 2.47 eV to 3.18 eV, ε₁ is negative for one polarisation and positive for another, and that is the widest of several such stretches. But to count as hyperbolic it has to be larger in size than ε₂ in both, and no such range is 0.05 eV wide. Within that stretch it comes nearest at 2.84 eV, where ε is 0.72 + 13i across c and −4.5 + 11i along c.", "The remaining notes are on the crystal's structure and ground state.", "Another structure of this formula, one from OQMD in space group P6_3/mmc, lies 20 meV per atom below the crystal.", "The magnetic order is undecided, since the lowest states are too close to rank with confidence."]}, "run_times": {"this_property": ["r²SCAN single point with independent-particle optics (6 atoms, 676 k-points, 338-point k-mesh for the optics, 72 bands, k·p interpolation between the k-points): 26 s on 4 vCPUs (AMD EPYC)."]}}